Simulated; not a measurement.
{"formula": "CdS2O3·2H2O", "space_group": "P2_1/c", "property": "relaxed structure and formation energy", "method": {"name": "r²SCAN+rVV10", "program": "dft", "known_error": "On layered crystals in our tests, it missed measured formation enthalpies by 0.08 eV per atom and volumes by 1.9% on average. Its competing phases and elements may have used any of our builds. Put on one zero, their energies agreed within 0.13 meV per atom in nine of ten, but about one magnetic run in fifty ended in another state."}, "notes": ["The hull is built from a list of measured and predicted phases of these elements, in the same method. Most of those were relaxed by a learned potential and then loosely by DFT, which in a few left the potential's cell as it was.", "The formation energy leaves out zero-point energy, which matters with so much hydrogen.", "A label such as H1 counts that element's sites, in the structure's order.", "The formation energy is relative to hcp Cd, H₂ molecules, orthorhombic S₈ and O₂ molecules.", "Our list of phases has no other structure of this formula, so none was compared.", "The gap in r²SCAN+rVV10 is typically 20 to 30% too narrow, by our tests."], "values": {"formation_energy_eV_per_atom": -1.13, "energy_above_hull_meV_per_atom": 39, "cohesive_energy_eV_per_atom": 3.72, "band_gap_eV": 3.89, "gap_is_direct": false, "least_direct_gap_eV": 3.96, "density_g_per_cm3": 3.18, "volume_Å3_per_atom": 11.34, "magnetic_order": "none", "dimensions_of_bonding": 2, "is_polar": false, "nearest_neighbours_Å": {"H–O": 0.97, "S–O": 1.45, "S–S": 2.07, "Cd–O": 2.33}, "neighbours": {"Cd": "4 O (2 at 2.33, 1 at 2.34 and 1 at 2.39 Å) and 2 S at 2.57 and 2.64 Å [CdO₄S₂ octahedron, angles 74 to 109°]", "H1, H2, H3 and H4": "1 O at 0.97 to 0.98 Å, facing 1 O at 1.79 to 1.95 Å (O–H···O 139 to 165°)", "S1": "1 S at 2.07 Å and 2 Cd at 2.57 and 2.64 Å", "S2": "3 O (1 at 1.45, 1 at 1.47 and 1 at 1.48 Å) and 1 S at 2.07 Å", "O1 and O5": "1 S at 1.47 to 1.48 Å and 1 Cd at 2.34 to 2.39 Å (S–O–Cd 132 to 139°)", "O2 and O3": "2 H at 0.97 to 0.98 Å (104 to 109° apart) and 1 Cd at 2.33 Å", "O4": "1 S at 1.45 Å"}, "lowest_mixture_of_other_formulas": [{"formula": "CdSO4·H2O", "space_group": "P2_1/c", "share_of_atoms": 0.562, "formation_energy_eV_per_atom": -1.428, "structure_is_from": "the Materials Project"}, {"formula": "H2O", "space_group": "R-3", "share_of_atoms": 0.312, "formation_energy_eV_per_atom": -1.067, "structure_is_from": "the Materials Project"}, {"formula": "S", "share_of_atoms": 0.083}, {"formula": "CdS", "space_group": "P6_3mc", "share_of_atoms": 0.042, "formation_energy_eV_per_atom": -0.786, "structure_is_from": "the Materials Project"}], "energy_above_that_mixture_meV_per_atom": 39}, "measured": ["Measured at an unlisted temperature: a = 5.720 Å, b = 7.081 Å, c = 14.182 Å and β = 102.26° (Baggio et al., Acta Crystallographica C, 1997; COD 2006638). The relaxed volume is 3.0% smaller. In the measured cell, the relaxed fractional coordinates put every atom but H within 0.20 Å of its measured place, and every H within 0.49 Å. A measured place of H is often rough, above all where it was found with X-rays, which hardly see H and put it too near the atom that it is bonded to.", "Measured: volume 11.69 Å³/atom (293 K, diffraction)."], "structure": {"cell": {"a": 5.598, "b": 7.082, "c": 14.014, "beta": 101.51}, "sites": [["Cd", "4e", 0.1286, 0.172, 0.181], ["H", "4e", 0.2472, 0.1649, 0.9818], ["H", "4e", 0.2221, 0.627, 0.4943], ["H", "4e", 0.326, 0.139, 0.5335], ["H", "4e", 0.3826, 0.6398, 0.4164], ["S", "4e", -0.008, 0.5298, 0.1669], ["S", "4e", 0.3039, 0.6818, 0.1601], ["O", "4e", 0.2146, 0.6312, 0.6214], ["O", "4e", 0.2274, 0.5894, 0.4274], ["O", "4e", 0.2979, 0.2274, 0.0444], ["O", "4e", 0.4256, 0.5844, 0.092], ["O", "4e", 0.4516, 0.6998, 0.2589]], "relaxed_in": "r²SCAN+rVV10", "before_relaxation": {"source": "a measured one from the Crystallography Open Database", "space_group": "P2_1/c", "cell": {"a": 5.72, "b": 7.081, "c": 14.182, "beta": 102.26}, "sites": [["Cd", "4e", 0.1316, 0.1819, 0.1804], ["H", "4e", 0.21, 0.181, 0.989], ["H", "4e", 0.269, 0.657, 0.474], ["H", "4e", 0.284, 0.165, 0.526], ["H", "4e", 0.329, 0.657, 0.395], ["S", "4e", 0.0023, 0.5385, 0.1723], ["S", "4e", 0.3023, 0.6908, 0.1625], ["O", "4e", 0.2145, 0.6212, 0.6306], ["O", "4e", 0.2354, 0.6094, 0.4217], ["O", "4e", 0.2626, 0.2288, 0.0402], ["O", "4e", 0.4088, 0.5994, 0.0915], ["O", "4e", 0.4598, 0.698, 0.2585]]}}, "notes_on_the_results": {"notes": ["DFT reaches this structure both by itself and after a learned potential has taken the relaxation's first steps. No distortion of lower symmetry was looked for, except any that an order of spins or orbitals brings, so the crystal may be unstable against one.", "Through its 4 O, Cd shares corners with 2 S. Through its 3 O, S2 shares corners with 2 Cd.", "The strongest bonds, judged by their lengths, form layers, and the shortest contact between those is H–O at 1.79 Å. Between atoms other than H it is O–O at 2.75 Å.", "No moments survive from a start with parallel spins.", "The band gap is indirect, from a point near k = (0.31, 0, −0.19) to Γ. The least direct gap lies at Γ. Here k is in the reciprocal axes of the conventional cell."]}, "run_times": {"relaxation_and_ground_state": ["The learned potential PET-MAD, first guess at the structure, which DFT may not use (48 atoms): 20 s on 4 vCPUs (AMD EPYC).", "r²SCAN+rVV10 single point, 2 runs (48 atoms, 24 k-points, spin-polarised): 30 s each on 4 vCPUs (Intel Xeon 6975P-C).", "r²SCAN+rVV10 relaxation, 3 runs (48 atoms): from 26 s (12 k-points, 9 steps) to 65 s (24 k-points, 13 steps) on 4 vCPUs, summing to 1.9 min.", "r²SCAN+rVV10 relaxation (48 atoms, 84 k-points, 2 steps): 15 s on 16 vCPUs (AMD EPYC).", "r²SCAN+rVV10 single point with band energies (48 atoms, 24 k-points, bands at 56 k-points): 3 s on one H100 GPU.", "r²SCAN+rVV10 single point with band energies (48 atoms, 24 k-points, bands at 15 k-points): 38 s on 4 vCPUs (Intel Xeon Platinum 8488C).", "Together these used 20 vCPU-minutes and 3 s of an H100."]}}